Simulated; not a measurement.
{"formula": "LiSn2Br6", "space_group": "Pnnm", "property": "plasma frequency and Fermi velocity", "method": {"name": "r²SCAN+rVV10", "program": "The DFT code and BoltzTraP2 26.3.1", "known_error": "In our tests on 28 metals, its plasma frequencies missed the measured ones by 13% in the median and were mostly too high, most of all in the magnets Fe and FeSn, at 1.7 and 2.6 times the measured."}, "notes": ["BoltzTraP2 interpolated the bands from 192 irreducible k-points. The sums over the Fermi surface are at 300 K, without spin–orbit coupling. The plasma frequency is Drude's, unscreened. All electrons are taken to have one mean free path λ, which isn't calculated. Correlations that make electrons heavier are left out."], "caution": "The crystal's structure or ground state is in some doubt; see the notes after the results.", "values": {"plasma_frequency_eV": 1.65, "rms_fermi_velocity_1e5_m_per_s": 3.23, "resistivity_times_mean_free_path_1e-16_ohm_m2": 60.6, "lowest_plasma_frequency_eV": 0.57, "highest_plasma_frequency_eV": 2.05, "resistivity_times_mean_free_path_along_best_axis_1e-16_ohm_m2": 39.4, "resistivity_times_mean_free_path_along_worst_axis_1e-16_ohm_m2": 421}, "structure": {"cell": {"a": 6.575, "b": 7.054, "c": 11.873}, "sites": [["Li", "2a", 0, 0, 0], ["Sn", "4f", 0, 0.5, 0.1731], ["Br", "4g", 0.2373, 0.3216, 0], ["Br", "8h", 0.243, 0.8283, 0.1619]], "relaxed_in": "r²SCAN+rVV10", "starting_structure": "a calculated one from the Alexandria database"}, "ground_state": {"method": "r²SCAN+rVV10", "program": "dft", "energy_above_hull_meV_per_atom": 72, "magnetic_order": "none"}, "notes_on_the_results": {"notes": ["The plasma frequency is 2.05 eV along b, 1.92 along a and 0.57 along c, with a root mean square of 1.65. On their own k-mesh, these sums have 0.31 states per eV and atom at the Fermi level.", "The resistivity times λ is 39.4 × 10⁻¹⁶ Ω m² along b, 46.0 along a and 421 along c, with a harmonic mean of 60.6.", "The remaining notes are on the crystal's structure and ground state.", "In our runs, under 1% of the halogen-rich crystals that began from a measured structure were metals without moments. So the real crystal may distort, split its valences or take moments, and have a gap, though HSE06 seldom opened one in such a metal's own structure."]}, "run_times": {"this_property": ["r²SCAN+rVV10 single point with band energies, 5 runs (18 atoms, 90 k-points): from 18 s (bands at 36 k-points) to 57 s (bands at 320 k-points) on 16 vCPUs (Intel Xeon), summing to 2.6 min.", "BoltzTraP2, band interpolation and Boltzmann transport, 3 runs (18 atoms, 4 bands): from 3 s (36 irreducible k-points) to 3 s (192 irreducible k-points) on 4 vCPUs (AMD EPYC), summing to 9 s.", "Together these used 43 vCPU-minutes."]}}